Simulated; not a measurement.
{"formula": "CeIBrF", "space_group": "R3m", "property": "effective masses", "method": {"name": "r²SCAN+rVV10 without spin–orbit coupling or phonons, as the bare bands' conductivity masses, averaged over each edge's carriers at 300 K", "program": "The DFT code and BoltzTraP2 26.3.1"}, "notes": ["A carrier's mass is the harmonic mean over directions.", "The distance to the next band is the least at one k-point, among the states within 0.1 eV of the edge.", "The masses are averaged over magnetic domains.", "Spin–orbit coupling on its heavy atoms can change the masses markedly.", "The moments are held in their order, which a real crystal may have lost at 300 K. Another order, even of nearly the same energy, can halve or double a heavy mass.", "Values are capped at 50 mₑ. A heavier mass is only rough, and the interpolation's noise can make it far too light.", "The magnetic cell is 4 times as large as the crystal's primitive cell. That folds the bands, so the next band can be the same one, brought from another wavevector.", "The remaining notes are on the crystal's structure and ground state.", "r²SCAN leaves the 4f electron of trivalent Ce at the Fermi level, which can make an insulator a metal. A partly filled 4f shell has several states in r²SCAN, and a calculation can end in one that is up to 0.1 eV per atom above the lowest.", "r²SCAN+rVV10 can choose the wrong magnetic order, or give one to a crystal that really has none."], "caution": "Some of these results are doubtful; see the notes after them.", "values": {"electron_mass_mₑ": "over 50", "electron_masses_by_direction_mₑ": {"in the ab plane": "over 50", "along c": "over 50"}, "electron_density_of_states_mass_mₑ": "over 50", "distance_to_the_next_conduction_band_of_its_spin_eV": 0.0, "hole_mass_mₑ": "over 50", "hole_masses_by_direction_mₑ": {"in the ab plane": "over 50", "along c": "over 50"}, "hole_density_of_states_mass_mₑ": 37, "effective_density_of_valence_states_at_300_K_per_cm3": 5.5e+21, "distance_to_the_next_valence_band_of_its_spin_eV": 0.0}, "structure": {"cell": {"a": 4.201, "c": 22.282}, "sites": [["Ce", "3a", 0, 0, 0], ["I", "3a", 0, 0, 0.233], ["Br", "3a", 0, 0, 0.4197], ["F", "3a", 0, 0, 0.6669]], "relaxed_in": "r²SCAN+rVV10", "starting_structure": "a calculated one from the Alexandria database"}, "ground_state": {"method": "r²SCAN+rVV10", "program": "dft", "energy_above_hull_meV_per_atom": 0, "magnetic_order": "antiferromagnetic", "kind_of_order_is_decided_in_this_method": false}, "notes_on_the_results": {"notes": ["Electrons: 720 mₑ in the ab plane and 1800 along c, with a harmonic mean of 900. Their density-of-states mass, with all bands and valleys, is 65 mₑ. At the edge's own wavevector, the next band of its spin lies 0.01 eV higher. Among the states within 0.1 eV of the edge, that vertical distance falls to zero.", "Holes: 930 mₑ in the ab plane and 1400 along c, with a harmonic mean of 1000. Their density-of-states mass, with all bands and valleys, is 36.5 mₑ. At the edge's own wavevector, the next band of its spin lies 0.02 eV lower. Among the states within 0.1 eV of the edge, that vertical distance falls to zero.", "HSE06 puts a band edge in another valley, so the masses may differ from these.", "The gap of these bands, 1.05 eV, is well under HSE06's, 3.92, so their edges may be other states than the real ones, or have other shapes.", "The conduction band may be cerium's 4f, which r²SCAN misplaces.", "The interpolation failed our checks on a uniform k-mesh of 120 points, so these masses are from one of 336, with any finer points near the band edges.", "The remaining notes are on the crystal's structure and ground state.", "The magnetic order is undecided, since the states that were compared may fill their orbitals differently.", "Beside the open 4f shell of trivalent Ce, the gap in r²SCAN+rVV10 usually opens at the 4f levels, and one of this size was typically a third of HSE06's in our tests."], "on_the_method": {"known_error": "We have no test on magnets or on bands as narrow as its electrons' and holes', whose masses depend strongly on the functional, and whose real carriers often hop as small polarons."}}, "run_times": {"this_property": ["r²SCAN+rVV10 single point with band energies, 8 runs (16 atoms, 108 k-points, spin-polarised): from 5.2 min (bands at 36 k-points) to 14 min (bands at 320 k-points) on 16 vCPUs (Intel Xeon), summing to 72 min.", "BoltzTraP2, band interpolation and Boltzmann transport, 2 runs (16 atoms, 16 bands): 3 s (40 irreducible k-points) and 5 s (102 irreducible k-points) on 4 vCPUs (AMD EPYC).", "Together these used 19 vCPU-hours."]}}